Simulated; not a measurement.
{"formula": "MgMnSb", "space_group": "P4/nmm", "property": "magnetocrystalline anisotropy and orbital moments", "method": {"name": "r²SCAN with spin–orbit coupling, in the projected form, by second variation, summed by tetrahedra", "program": "dft", "known_error": "On 20 ferromagnetic metals in our tests, given their measured structures and orders, it had the measured easy direction for 16 and the anisotropy constant within a factor of two for 10, but another order can reverse its sign. r²SCAN has no unique form for spins that can tilt. On 60 random magnets with small cells, in the DFT code but with smearing, older PAW data and coarser k-meshes, the spin–orbit part in its multicollinear form, which we trust less, differed from the projected form's by a median of 21%, and had the other sign for 6. In the projected form, second variation came within 10% of self-consistent runs for 56 of the 58 of those that had both."}, "notes": ["In the calculated order, spins are opposed in half of the Mn–Mn pairs at 3.05 Å and in half at 4.32 Å. The real crystal's pattern can be another.", "The anisotropy is for 0 K, and includes the dipolar energy. We haven't tested the orbital moments against measurements.", "The remaining notes are on the crystal's structure and ground state.", "r²SCAN can give a metal moments that are too large, or that the real one lacks, and can choose the wrong order.", "r²SCAN's large moments on Mn made several metals' volumes over 5% too large in our tests."], "caution": "The crystal's structure or ground state is in some doubt; see the notes after the results.", "structure": {"origin_choice": 2, "cell": {"a": 4.315, "c": 6.718}, "sites": [["Mg", "2c", 0.25, 0.25, 0.3085], ["Mn", "2a", 0.75, 0.25, 0], ["Sb", "2c", 0.25, 0.25, 0.7389]], "relaxed_in": "r²SCAN", "starting_structure": "a calculated one from the Alexandria database"}, "values": {"anisotropy_constant_MJ_per_m3": 0.15, "anisotropy_energy_meV_per_magnetic_atom": 0.058, "easy_axis": "[0 1 −0.49]", "hard_axis": "[0 1 0.84]", "direction_is_clear_of_the_k_point_error": true, "orbital_moments_μB": {"spins along [0 1 −0.49]": {"Mn": 0.037}, "spins along a": {"Mn": 0.028}}}, "ground_state": {"method": "r²SCAN", "program": "dft", "energy_above_hull_meV_per_atom": 34, "magnetic_order": "antiferromagnetic"}, "notes_on_the_results": {"notes": ["Spin–orbit coupling is added to the collinear state by second variation. In r²SCAN the spin moments within atomic spheres are Mg ±0.06, Mn ±3.74 μB.", "The easiest direction is [0 1 −0.49]. Spins along a cost 0.058 meV per magnetic atom more, and along [0 1 0.84], the hardest, 0.069. The barrier between the first two is K = 0.149 MJ/m³, to within about 0.048 from the k-points and how they are summed. The order has less symmetry than the crystal, and this is for the domain whose spins are reversed by the shortest step along b and kept by that along a.", "In meV per magnetic atom, the energy along a less that along [0 1 −0.49] is made of +0.074 from spin–orbit coupling in second variation with smearing, +0.038 from removing the smearing and −0.054 from the dipolar fields between the atoms (without a sample's shape). Half the change in each element's spin–orbit energy is Mg +0.001, Mn +0.105, Sb −0.037. That splits what two elements cause together equally between them, and would add up to the first part if second order were exact. The shares leave out what removing the smearing adds, so they are at best a rough guide to which element causes the anisotropy.", "Orbital moments are means over a site's atoms, projected on orthogonalised (Löwdin) atomic orbitals, in second variation, and positive where parallel to the atom's spin.", "The dipolar part is summed over the spin density of the run without spin–orbit coupling. It leaves out each atom's field on itself, taking an atom to be all the points that lie nearest to it. With touching spheres as the atoms, it would be −0.055 meV per magnetic atom, in place of −0.054.", "In its projected form, r²SCAN sees the spin density only along the direction that is being tested, so a tilt of the spins away from that direction has no exchange field.", "The finest k-mesh has 1,440 points. The directions' energies are summed on it by tetrahedra, which have no smearing but converge more slowly with the k-mesh. The density, the spin and orbital moments and the elements' shares have a Gaussian smearing of 0.1 eV. The PAW data and the cutoff, of 528 eV, are the defaults of the DFT code.", "The remaining notes are on the crystal's structure and ground state.", "In its magnetic order, a distortion strains the crystal by up to 2.3% and shifts atoms by up to 0.09 Å, which is averaged out in the structure that is given."]}, "run_times": {"this_property": ["r²SCAN single point (12 atoms, 180 k-points, spin-polarised): 13 s on 8 vCPUs (AMD EPYC).", "NumPy and SciPy, dipolar sum over the spin density: 2 s on 8 vCPUs (AMD EPYC).", "r²SCAN single point with force-theorem magnetic anisotropy, continued from the converged state (12 atoms, 180 k-points, 1,440-point k-mesh for the non-self-consistent bands, spin-polarised): 3.7 min on 8 vCPUs (AMD EPYC).", "Together these used 31 vCPU-minutes."]}}